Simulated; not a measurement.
{"material": "amorphous SiO₂/largely crystalline HfO₂ with an oxide layer of 75% Zr and 25% Sc", "family": "dipole layers between amorphous silica and largely crystalline hafnia", "design": {"dopant": "Zr", "codopant": "Sc", "share": 25}, "added_cations_1e14_per_cm2": {"Sc": 1.81, "Zr": 5.44}, "method": "Learned potentials made this structure. NEP89 quenched the two films, and PET-MAD relaxed them, and then, with every mass set to 25 u, melted the middle of the stack at 5000 K, held it at 3200 K for 4.5 ps, cooled it to 1400 K in 9 ps and then to 100 K, and relaxed it. r²SCAN at 500 eV (PAW, Γ point, dipole correction) then relaxed it for up to 12 steps, towards 0.12 eV/Å. Atoms tagged 0 stayed where the potentials put them, and those tagged 2 moved as one body. The undoped stacks' and crystalline oxides' values were calculated beforehand in the DFT code, with the same PAW files. A threshold shift is the vacuum step of a blank, which is the same stack with a layer of HfO₂, less this stack's.", "check_against_measurements": "This method missed its check: for six elements, differences between mean shifts were 0.32 V off, where 0.25 was allowed and predicting no change gives 0.44. That supports a large change's direction, and not its size. The other quantities are unchecked. Measured with Sc alone, in other stacks: −0.05 V for a whole film of its oxide, with fixed charge taken out (Adachi et al., ECS Transactions 11(4), 157, 2007). No measured shift was compared for Zr.", "limits": "There is no silicon channel, gate metal or fixed charge, and the layer was put at the interface by hand. The potentials have no explicit long-range electrostatics. PET-MAD's energies favour large dipoles more than r²SCAN's do, so it probably exaggerates differences between layers. The slab's free faces can set its gap. The melt's height is fixed by an assumed volume for each oxide, which the added thickness mostly repeats.", "note": "This is one small glass. Its step scatters from glass to glass by 0.6 to 1.2 V, depending on the layer, so only the mean of many is a prediction. A state's shares are as the DFT code divides it among the atoms, and another division would give other shares.", "zero_of_the_shifts": "The blank only adds HfO₂ to HfO₂, which should shift nothing, yet its vacuum step lies 0.26 ± 0.05 V from that of the stack with no layer, for an unknown cause. So the zero of these shifts is unsure by about that much, and those from the blank were mostly more negative than the measured ones. This layer's mean shift is negative from the blank and positive from the stack with no layer, so the calculation doesn't show which way it moves a threshold.", "threshold_shift_of_all_cells_V": {"mean": -0.095, "standard_error": 0.066, "cells": 127, "mean_from_the_stack_with_no_layer": 0.167}, "r2SCAN": {"vacuum_step_hafnia_less_silica_eV": -0.538, "slab_gap_eV": 4.284, "highest_filled_state_shares": {"Si": 0.0, "O": 0.95, "Hf": 0.05, "Zr": 0.0, "Sc": 0.0}, "lowest_empty_state_shares": {"Si": 0.02, "O": 0.37, "Hf": 0.09, "Zr": 0.39, "Sc": 0.14}, "threshold_shift_V": -1.484, "largest_force_left_eV_per_angstrom": 0.077, "dopants": {"Sc": {"effective_coordination_number": 4.45, "oxygen_bond_angstrom": 2.035, "share_of_its_oxygens_on_Si": 0.62, "share_of_its_oxygens_on_Hf": 0.12}, "Zr": {"effective_coordination_number": 5.21, "oxygen_bond_angstrom": 2.075, "share_of_its_oxygens_on_Si": 0.35, "share_of_its_oxygens_on_Hf": 0.58}}, "Si_O_Si_bridges": 41, "oxygens_on_one_Si": 13, "O_O_bonds": 0}, "structure_from_the_learned_potentials": {"cell_angstrom": [10.5, 10.5, 29.0], "elements": "Si O Si O Si O Si Si O O O Si O Si O O O Si O O O O Si O Si O O O O Si O O O O O O Si Si Si Si Si O O O O O Si O O O O O O O O O Si O O O Si Si O O O Si O Si O O Si Si O O Hf Hf O O Hf O Hf O O O O Hf Hf O Hf O Hf O O Hf O O O O O Hf O Hf O O O O Hf O O O O Hf O O Hf O O Hf Hf O O Hf O Hf Hf O Hf O O O Hf O O O Hf O O O O O O Hf Hf O Zr O Sc O Zr Sc Zr O O O O O Zr Zr O O O Zr O O O O O", "tags": "01010000111111011111110110011001001011101000011110000010000101001101001012122112212112211222111221112121111122121111221112221212122122122212122211111111111111111111111", "positions_angstrom": [[3.743, 9.258, 7.229], [5.514, 4.503, 10.354], [0.996, 9.025, 6.387], [3.705, 2.7, 11.046], [5.669, 6.847, 7.395], [3.729, 0.395, 7.442], [1.188, 6.043, 6.068], [9.689, 3.949, 5.836], [7.244, 9.977, 11.984], [2.43, 8.374, 12.493], [6.986, 3.316, 15.136], [8.766, 1.357, 9.297], [1.565, 7.057, 9.791], [2.03, 5.602, 10.28], [6.398, 7.084, 8.82], [7.075, 3.894, 12.371], [2.758, 0.522, 12.004], [6.354, 5.106, 11.647], [0.47, 4.71, 9.915], [9.069, 0.257, 10.419], [2.372, 2.713, 13.461], [0.565, 10.232, 13.093], [3.985, 4.706, 6.189], [9.358, 8.369, 11.974], [2.5, 2.118, 11.974], [5.349, 4.508, 5.264], [6.988, 3.467, 7.097], [9.134, 2.793, 10.062], [8.456, 7.993, 16.957], [10.188, 5.199, 8.502], [9.614, 4.097, 7.464], [1.074, 2.487, 11.199], [8.946, 6.193, 8.787], [3.477, 3.138, 6.428], [2.309, 5.719, 11.843], [4.702, 2.614, 8.509], [5.978, 2.029, 15.113], [6.908, 10.108, 13.569], [4.292, 3.578, 9.82], [4.295, 1.884, 7.125], [10.306, 3.437, 10.983], [2.595, 9.152, 6.08], [4.532, 5.652, 7.44], [8.241, 4.316, 5.131], [0.747, 9.041, 7.998], [3.051, 4.651, 9.491], [2.104, 6.864, 13.076], [8.091, 8.519, 9.812], [8.279, 9.896, 14.434], [8.18, 1.117, 6.093], [0.695, 7.567, 5.721], [9.844, 1.242, 8.102], [0.072, 10.287, 5.899], [0.232, 5.026, 5.25], [1.334, 9.554, 10.472], [2.716, 5.594, 5.664], [6.854, 4.629, 5.946], [5.634, 1.477, 6.313], [7.288, 1.22, 8.504], [9.259, 2.009, 14.498], [9.772, 1.103, 6.451], [8.485, 9.403, 11.119], [5.046, 8.304, 6.892], [3.22, 8.6, 8.622], [7.586, 6.113, 11.004], [7.769, 6.968, 9.616], [6.85, 6.189, 6.456], [1.707, 8.595, 9.245], [0.929, 5.877, 7.679], [10.278, 2.436, 5.653], [1.717, 9.773, 12.06], [7.044, 1.832, 7.008], [1.817, 7.453, 18.267], [3.036, 2.976, 21.856], [5.62, 1.216, 18.314], [1.787, 6.468, 23.442], [5.891, 4.723, 23.866], [0.57, 8.927, 16.108], [2.99, 10.195, 19.768], [0.641, 4.719, 23.869], [1.788, 2.971, 23.442], [4.317, 1.214, 20.176], [8.286, 2.97, 21.857], [7.017, 1.127, 19.797], [9.577, 2.908, 18.264], [9.699, 8.219, 22.338], [7.038, 2.971, 23.443], [9.864, 6.169, 17.966], [2.848, 2.993, 19.63], [0.643, 8.219, 23.863], [4.45, 8.223, 22.338], [5.565, 9.972, 22.053], [4.173, 4.7, 20.208], [5.631, 4.598, 18.7], [10.018, 1.035, 16.651], [0.643, 1.221, 23.865], [8.285, 6.474, 21.856], [9.532, 1.384, 20.286], [4.608, 6.37, 18.277], [2.58, 9.458, 16.673], [3.084, 4.724, 23.815], [8.348, 6.281, 19.686], [0.313, 6.467, 22.053], [4.383, 2.99, 18.275], [3.832, 8.326, 20.151], [1.398, 9.875, 18.424], [7.804, 9.671, 19.733], [9.305, 9.994, 18.509], [0.316, 2.971, 22.052], [3.034, 9.97, 21.855], [7.169, 5.826, 17.923], [9.7, 4.719, 22.339], [1.816, 4.781, 19.215], [6.926, 4.659, 20.176], [0.209, 1.101, 18.671], [6.315, 6.734, 15.783], [8.335, 1.224, 23.814], [1.786, 9.969, 23.44], [10.354, 8.264, 17.94], [1.731, 1.289, 20.108], [3.8, 0.098, 17.918], [9.7, 1.222, 22.339], [5.892, 1.221, 23.868], [7.036, 6.472, 23.441], [8.193, 2.962, 19.822], [3.085, 8.221, 23.813], [3.023, 6.522, 19.548], [3.084, 1.223, 23.808], [6.913, 7.813, 19.592], [8.332, 4.722, 23.811], [4.45, 4.722, 22.339], [9.472, 4.644, 20.239], [8.335, 8.222, 23.815], [8.284, 9.973, 21.857], [0.509, 4.364, 17.643], [5.564, 2.972, 22.054], [3.035, 6.472, 21.856], [5.893, 8.224, 23.865], [9.283, 4.294, 16.179], [0.311, 9.97, 22.053], [6.31, 9.757, 18.236], [4.452, 1.221, 22.337], [7.038, 9.971, 23.444], [5.564, 6.473, 22.051], [5.096, 7.222, 14.283], [6.222, 1.073, 13.829], [9.426, 6.513, 12.617], [5.796, 8.981, 13.868], [8.506, 2.417, 16.454], [8.446, 3.784, 13.74], [5.956, 7.833, 17.577], [0.595, 6.728, 13.535], [1.618, 2.529, 17.943], [1.6, 4.239, 16.034], [2.115, 0.564, 15.575], [3.199, 6.634, 14.218], [10.121, 0.027, 14.837], [8.315, 6.163, 16.196], [6.961, 3.033, 18.114], [9.486, 8.023, 20.074], [4.473, 2.491, 15.397], [2.511, 2.557, 15.435], [8.414, 5.869, 14.156], [6.576, 1.213, 16.418], [9.82, 4.342, 12.2], [5.562, 6.089, 12.66], [4.291, 8.404, 16.325]]}, "structure_after_r2SCAN": {"cell_angstrom": [10.5, 10.5, 29.0], "elements": "Si O Si O Si O Si Si O O O Si O Si O O O Si O O O O Si O Si O O O O Si O O O O O O Si Si Si Si Si O O O O O Si O O O O O O O O O Si O O O Si Si O O O Si O Si O O Si Si O O Hf Hf O O Hf O Hf O O O O Hf Hf O Hf O Hf O O Hf O O O O O Hf O Hf O O O O Hf O O O O Hf O O Hf O O Hf Hf O O Hf O Hf Hf O Hf O O O Hf O O O Hf O O O O O O Hf Hf O Zr O Sc O Zr Sc Zr O O O O O Zr Zr O O O Zr O O O O O", "tags": "01010000111111011111110110011001001011101000011110000010000101001101001012122112212112211222111221112121111122121111221112221212122122122212122211111111111111111111111", "positions_angstrom": [[3.743, 9.258, 7.229], [5.519, 4.466, 10.309], [0.996, 9.025, 6.387], [3.722, 2.659, 11.058], [5.669, 6.847, 7.395], [3.729, 0.395, 7.442], [1.188, 6.043, 6.068], [9.689, 3.949, 5.836], [7.174, 9.779, 11.844], [2.454, 8.265, 12.436], [6.972, 3.04, 15.008], [8.761, 1.328, 9.3], [1.589, 7.011, 9.762], [2.028, 5.548, 10.239], [6.398, 7.084, 8.82], [7.135, 3.768, 12.255], [2.789, 0.424, 11.935], [6.373, 5.002, 11.616], [0.472, 4.677, 9.89], [9.056, 0.229, 10.424], [2.314, 2.543, 13.438], [0.571, 10.093, 13.006], [3.985, 4.706, 6.189], [9.356, 8.263, 11.879], [2.508, 2.018, 11.941], [5.349, 4.508, 5.264], [6.988, 3.467, 7.097], [9.15, 2.761, 10.04], [8.463, 7.621, 16.853], [10.188, 5.199, 8.502], [9.614, 4.097, 7.464], [1.115, 2.409, 11.108], [8.946, 6.193, 8.787], [3.477, 3.138, 6.428], [2.273, 5.621, 11.803], [4.702, 2.614, 8.509], [5.941, 1.773, 14.961], [6.818, 9.877, 13.423], [4.29, 3.539, 9.829], [4.295, 1.884, 7.125], [10.349, 3.366, 10.941], [2.595, 9.152, 6.08], [4.532, 5.652, 7.44], [8.241, 4.316, 5.131], [0.747, 9.041, 7.998], [3.043, 4.59, 9.459], [2.06, 6.767, 13.017], [8.148, 8.493, 9.7], [8.177, 9.599, 14.286], [8.18, 1.117, 6.093], [0.695, 7.567, 5.721], [9.844, 1.242, 8.102], [0.072, 10.287, 5.899], [0.232, 5.026, 5.25], [1.313, 9.493, 10.448], [2.716, 5.594, 5.664], [6.854, 4.629, 5.946], [5.634, 1.477, 6.313], [7.288, 1.22, 8.504], [9.211, 1.679, 14.34], [9.772, 1.103, 6.451], [8.498, 9.323, 11.046], [5.046, 8.304, 6.892], [3.22, 8.6, 8.622], [7.57, 6.075, 10.986], [7.767, 6.948, 9.61], [6.85, 6.189, 6.456], [1.707, 8.553, 9.228], [0.929, 5.877, 7.679], [10.278, 2.436, 5.653], [1.754, 9.676, 12.014], [7.044, 1.832, 7.008], [1.734, 6.943, 18.206], [3.031, 2.52, 21.672], [5.626, 0.784, 18.137], [1.782, 6.012, 23.258], [5.886, 4.266, 23.682], [0.561, 8.577, 15.949], [3.005, 9.742, 19.58], [0.636, 4.263, 23.684], [1.783, 2.514, 23.258], [4.327, 0.758, 19.993], [8.28, 2.514, 21.672], [7.028, 0.704, 19.61], [9.59, 2.504, 18.094], [9.694, 7.762, 22.154], [7.032, 2.515, 23.258], [9.826, 5.759, 17.8], [2.863, 2.54, 19.446], [0.638, 7.763, 23.678], [4.445, 7.766, 22.154], [5.56, 9.516, 21.868], [4.173, 4.232, 20.033], [5.628, 4.166, 18.538], [9.968, 0.658, 16.484], [0.638, 0.765, 23.681], [8.28, 6.017, 21.671], [9.539, 0.947, 20.095], [4.574, 5.917, 18.113], [2.568, 9.145, 16.444], [3.079, 4.268, 23.63], [8.332, 5.862, 19.533], [0.308, 6.011, 21.868], [4.385, 2.554, 18.086], [3.851, 7.878, 19.952], [1.43, 9.433, 18.225], [7.828, 9.26, 19.552], [9.353, 9.583, 18.354], [0.31, 2.515, 21.868], [3.029, 9.514, 21.67], [7.133, 5.43, 17.785], [9.695, 4.262, 22.155], [1.807, 4.305, 19.102], [6.921, 4.222, 20.014], [0.221, 0.684, 18.482], [6.314, 6.442, 15.673], [8.33, 0.768, 23.63], [1.781, 9.513, 23.255], [10.371, 7.852, 17.781], [1.741, 0.846, 19.897], [3.804, -0.299, 17.737], [9.695, 0.765, 22.154], [5.887, 0.764, 23.683], [7.031, 6.015, 23.257], [8.2, 2.533, 19.647], [3.08, 7.765, 23.628], [3.012, 6.061, 19.408], [3.079, 0.766, 23.623], [6.906, 7.407, 19.453], [8.326, 4.266, 23.626], [4.445, 4.266, 22.155], [9.471, 4.22, 20.045], [8.33, 7.765, 23.63], [8.279, 9.516, 21.673], [0.492, 4.008, 17.541], [5.559, 2.515, 21.87], [3.03, 6.015, 21.671], [5.888, 7.767, 23.681], [9.267, 3.921, 15.99], [0.306, 9.514, 21.868], [6.334, 9.349, 18.053], [4.447, 0.765, 22.152], [7.033, 9.515, 23.259], [5.559, 6.017, 21.867], [5.027, 7.033, 14.267], [6.161, 0.86, 13.647], [9.383, 6.39, 12.558], [5.682, 8.779, 13.725], [8.479, 2.07, 16.298], [8.481, 3.538, 13.655], [5.921, 7.414, 17.489], [0.544, 6.678, 13.457], [1.634, 2.109, 17.704], [1.608, 3.99, 15.96], [2.134, 0.252, 15.41], [3.113, 6.483, 14.177], [10.034, -0.32, 14.7], [8.294, 5.806, 16.087], [6.973, 2.623, 17.947], [9.476, 7.597, 19.906], [4.451, 2.261, 15.262], [2.492, 2.277, 15.414], [8.412, 5.628, 14.062], [6.528, 0.875, 16.215], [9.874, 4.232, 12.179], [5.535, 5.91, 12.644], [4.288, 8.042, 16.193]]}, "run_times": ["melt and quench of 2 cells with the learned potential PET-MAD, 64 runs (167 atoms): 2,352 to 5,204 s each on 4 vCPUs (AMD EPYC, Intel Xeon).", "r²SCAN relaxation, 128 runs (167 atoms): 99 to 1,208 s each on 16 vCPUs (AMD EPYC, Intel Xeon).", "HSE06 single point, 4 runs (167 atoms): 460 to 646 s each on 16 vCPUs (AMD EPYC)."]}